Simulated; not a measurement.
{"formula": "RbK2Al3F12", "space_group": "R-3m", "property": "electric field gradients and quadrupole couplings", "method": {"name": "r²SCAN", "program": "dft", "known_error": "In our tests on 74 crystals, 83 quadrupole couplings of various elements lay typically 10% from the measured ones, and within 25% four times in five, though small ones can be far off."}, "notes": ["The gradients are for atoms at rest. Vzz is the tensor's principal value of largest size. A coupling is the size of eQVzz/h, for the isotope's tabulated quadrupole moment Q (Stone, IAEA, INDC(NDS)-0833, 2021). A site's number counts its element's sites in the structure's order.", "The remaining notes are on the crystal's structure and ground state.", "The gap of a halide in r²SCAN is typically 25 to 35% too narrow, by our tests."], "structure": {"cell": {"a": 7.041, "c": 17.874}, "sites": [["Rb", "3a", 0, 0, 0], ["K", "6c", 0, 0, 0.3732], ["Al", "9d", 0.5, 0, 0.5], ["F", "18h", 0.1253, 0.8747, 0.1508], ["F", "18h", 0.1385, 0.8615, 0.7377]], "relaxed_in": "r²SCAN", "starting_structure": "a calculated one from the Alexandria database"}, "values": {"sites": {"Rb": {"Vzz_1e21_V_per_m2": 3.41, "asymmetry": 0.0, "isotope": "87Rb", "quadrupole_coupling_size_MHz": 11.0, "highest_NQR_line_MHz": 5.51}, "K": {"Vzz_1e21_V_per_m2": -1.91, "asymmetry": 0.0, "isotope": "39K", "quadrupole_coupling_size_MHz": 2.79, "highest_NQR_line_MHz": 1.39}, "Al": {"Vzz_1e21_V_per_m2": -3.35, "asymmetry": 0.06, "Vzz_axis": "towards a neighbouring F", "isotope": "27Al", "quadrupole_coupling_size_MHz": 11.9, "highest_NQR_line_MHz": 3.56}, "F1": {"Vzz_1e21_V_per_m2": 9.6, "asymmetry": 0.36}, "F2": {"Vzz_1e21_V_per_m2": 7.18, "asymmetry": 0.2}}}, "ground_state": {"method": "r²SCAN", "program": "dft", "energy_above_hull_meV_per_atom": 32, "magnetic_order": "none"}, "notes_on_the_results": {"notes": ["Among the atoms of Al, Vzz lies along 3 different directions.", "By Löwdin's projections, Al's p orbital along the axis of Vzz holds 0.38 electrons, and the two across it 0.36 each on average. These counts move charge from anions to cations, so they compare only between sites with like neighbours, and to about 0.03 electron. In our tests an imbalance of under 0.2 electron followed the gradient poorly."]}, "run_times": {"this_property": ["r²SCAN single point with electric field gradients (18 atoms, 196 k-points): 13 s on 4 vCPUs (Intel Xeon).", "r²SCAN single point (18 atoms, 196 k-points): 17 s on 4 vCPUs (Intel Xeon).", "Together these used 2.0 vCPU-minutes."]}}